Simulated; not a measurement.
{"material": "Ga0.75Sc0.25N with La on 2.08% of the cation sites, stress-free", "wanted": "its permittivity, stiffness and piezoelectric constants", "series": ["Wurtzites with 1 La on cation sites, in a cell of 48 formula units, stress-free: the host changes", "Ga0.75Sc0.25N with 1 X on cation sites, in a cell of 48 formula units, stress-free: the element X changes", "Ga0.75Sc0.25N with n La on cation sites, in a cell of 48 formula units, stress-free: the number n changes"], "method": "Plane-wave PAW DFT in our DFT code, at 0 K, in a neutral periodic cell of 48 formula units, Ga35Sc12LaN48, with a smooth cutoff centred at 570 eV (510 in HSE06). Structures were searched with the learned potential PET-MAD, and relaxed on the forces of r²SCAN+rVV10. The cations are in one fixed quasi-random arrangement. The cell's a and c are relaxed, and it keeps its hexagonal shape. Values in r²SCAN, PBEsol, LDA and HSE06 are each relaxed again in that functional, on its own lattice. Gaps are between the last filled and the first empty level on four k-points that include Γ, after a search for lower electronic states. Optical permittivities and Born charges are by perturbation theory, on k-points that our DFT code refines. The ions' harmonic response, the stiffness and the Berry phases are by finite differences on a shifted 2×2×2 k-mesh, and in HSE06 on those four points.", "definitions": "Permittivities are relative and at fixed strain, stiffnesses are at fixed field, and piezoelectric constants are the proper ones. All are those of one domain, with no part from moving walls, hopping defects or a change of phase. Axis 3 is c, from a cation to the anion that it bonds along c, and the tensors are averaged about it. d33f = e33/C33 and e31f = e31 − e33·C13/C33 are a clamped film's, kt² = e33²/(e33² + ε₀·ε33·C33), and the sound speed is the longitudinal one at open circuit. The effective polar frequency is that at which one vibration with all the Born charges' strength would give the ions' part of the permittivity. The shifts are means along axis 3, for a field or a strain along it, and linearity is tested only there. Coordinations are Hoppe's effective ones.", "known_errors": ["Mean errors of r²SCAN+rVV10 against measurements at room temperature, with marks that were set beforehand: undoped wurtzites' stiffness, 5% on 15 values (mark 10%); undoped wurtzites' piezoelectric constants, 17% on 6 values (mark 20%); undoped wurtzites' static permittivity, 8% on 5 values (mark 15%); d33 in wurtzite alloys other than AlScN, 57% on 4 values (mark 30%), which misses; their gain in d33, 37% on 6 changes with doping (mark 50%); wurtzites' optical permittivity, 12% on 11 values (mark 10%) and 37% on 5 changes with doping (mark 50%), which misses.", "For GaN alone, the sizes were off by these amounts: static permittivity +0 to +1% (2 values); stiffness −2 to +5% (5 values); optical permittivity +1% (1 value).", "Most alloys' measured values are films' or resonators', and laboratories differ by up to about half, so that error may not all be the method's. Strained films, GaN's piezoelectric constants and hosts other than AlN, GaN and ZnO weren't checked against measurements.", "Against denser k-meshes, in three alloys, the semilocal permittivities, stiffnesses and e33 moved by 0.2% at most, and the shears' e by under 2%.", "In 8 polar cells VASP, along our DFT code's patterns of shifts, differed on average by 12.6% in the ions' part of ε33, 1.2% in e33 and 0.3% in C33.", "In 12 nitride alloys, the standard deviation between two or three quasi-random arrangements was 0 to 8% in e33, 1 to 12% in d33f and 0 to 5% in ε33."], "phases": {"wurtzite": {"static_permittivity_33": {"r²SCAN+rVV10": 13.1, "r²SCAN": 13.16, "PBEsol": 13.87, "LDA": 13.5, "HSE06": 12.67}, "static_permittivity_11": {"r²SCAN+rVV10": 10.81, "r²SCAN": 10.87, "PBEsol": 11.42, "LDA": 11.1, "HSE06": 10.42}, "optical_permittivity_33": {"r²SCAN+rVV10": 5.91, "r²SCAN": 5.9, "PBEsol": 6.45, "LDA": 6.33, "HSE06": 5.51}, "optical_permittivity_11": {"r²SCAN+rVV10": 5.79, "r²SCAN": 5.77, "PBEsol": 6.28, "LDA": 6.19, "HSE06": 5.39}, "e33_C_per_m2": {"r²SCAN+rVV10": 1.57, "r²SCAN": 1.49, "PBEsol": 1.56, "LDA": 1.66, "HSE06": 1.51}, "e31_C_per_m2": {"r²SCAN+rVV10": -0.52, "r²SCAN": -0.49, "PBEsol": -0.51, "LDA": -0.55, "HSE06": -0.49}, "e15_C_per_m2": {"r²SCAN+rVV10": -0.32, "r²SCAN": -0.29, "PBEsol": -0.31, "LDA": -0.34, "HSE06": -0.29}, "d33_pm_per_V": {"r²SCAN+rVV10": 9.5, "r²SCAN": 8.9, "PBEsol": 10.1, "LDA": 10.4, "HSE06": 8.9}, "d31_pm_per_V": {"r²SCAN+rVV10": -3.9, "r²SCAN": -3.6, "PBEsol": -4.1, "LDA": -4.2, "HSE06": -3.5}, "d15_pm_per_V": {"r²SCAN+rVV10": -4.2, "r²SCAN": -3.8, "PBEsol": -4.3, "LDA": -4.5, "HSE06": -3.7}, "d33f_pm_per_V": {"r²SCAN+rVV10": 6.03, "r²SCAN": 5.71, "PBEsol": 6.33, "LDA": 6.4, "HSE06": 5.74}, "e31f_C_per_m2": {"r²SCAN+rVV10": -1.24, "r²SCAN": -1.14, "PBEsol": -1.23, "LDA": -1.34, "HSE06": -1.16}, "thickness_coupling_kt2_percent": {"r²SCAN+rVV10": 7.6, "r²SCAN": 6.8, "PBEsol": 7.4, "LDA": 8.2, "HSE06": 7.2}, "C33_GPa": {"r²SCAN+rVV10": 261, "r²SCAN": 261, "PBEsol": 246, "LDA": 259, "HSE06": 264}, "C11_GPa": {"r²SCAN+rVV10": 289, "r²SCAN": 287, "PBEsol": 274, "LDA": 291, "HSE06": 295}, "C12_GPa": {"r²SCAN+rVV10": 140, "r²SCAN": 135, "PBEsol": 133, "LDA": 144, "HSE06": 136}, "C13_GPa": {"r²SCAN+rVV10": 119, "r²SCAN": 115, "PBEsol": 114, "LDA": 123, "HSE06": 116}, "C44_GPa": {"r²SCAN+rVV10": 76, "r²SCAN": 77, "PBEsol": 71, "LDA": 74, "HSE06": 80}, "sound_speed_along_c_km_per_s": {"r²SCAN+rVV10": 7.24, "r²SCAN": 7.22, "PBEsol": 7.03, "LDA": 7.14, "HSE06": 7.28}, "gap_eV": {"r²SCAN+rVV10": 2.72, "r²SCAN": 2.72, "PBEsol": 2.27, "LDA": 2.44, "HSE06": 3.53}, "lattice_constants_A": {"r²SCAN+rVV10": [3.282, 5.214], "r²SCAN": [3.289, 5.228], "PBEsol": [3.284, 5.216], "LDA": [3.254, 5.167], "HSE06": [3.289, 5.222]}, "what_explains_them_in_r²SCAN+rVV10": {"c_over_a": 1.588, "mean_u": 0.3838, "least_and_most_buckling_of_a_column_A": [0.44, 0.68], "volume_per_cation_site_A3": 24.32, "density_g_per_cm3": 5.392, "by_element": {"Ga": {"coordination": 4.0, "bond_A": 1.958, "bader_charge_e": 1.64, "born_charge_11_33_e": [2.7, 2.79], "shift_against_N_pm_per_MV_per_cm": 0.27, "shift_against_N_pm_per_percent_of_strain": 0.82}, "Sc": {"coordination": 4.0, "bond_A": 2.078, "bader_charge_e": 1.89, "born_charge_11_33_e": [3.04, 3.31], "shift_against_N_pm_per_MV_per_cm": 0.43, "shift_against_N_pm_per_percent_of_strain": 2.29}, "La": {"coordination": 4.0, "bond_A": 2.318, "bader_charge_e": 1.82, "born_charge_11_33_e": [3.84, 4.17], "shift_against_N_pm_per_MV_per_cm": 0.57, "shift_against_N_pm_per_percent_of_strain": 2.56}, "N": {"coordination": 3.9, "bond_A": 1.983, "bader_charge_e": -1.71, "born_charge_11_33_e": [-2.81, -2.95]}}, "largest_shear_stress_that_the_held_shape_leaves_GPa": 0.3, "effective_polar_frequency_11_33_per_cm": [529, 466], "ions'_part_of_the_permittivity_33": {"linear": 7.19, "between fields of ±1 MV/cm": 7.19}, "with_the_ions_clamped": {"e33_C_per_m2": -0.89, "C33_GPa": 374}, "ions'_part_of_e33_C_per_m2": {"linear": 2.47, "between strains of ±0.5%": 2.46}}}}, "changes": {"from": "GaN with Sc on 25% of the cation sites, stress-free", "the wurtzite phase's static permittivity along c": {"r²SCAN+rVV10": 0.6, "r²SCAN": 0.59, "PBEsol": 0.66, "LDA": 0.68, "HSE06": 0.54, "methods_agree_on_the_sign": "yes"}, "the wurtzite phase's e33, in C/m²": {"r²SCAN+rVV10": 0.05, "r²SCAN": 0.06, "PBEsol": 0.08, "LDA": 0.08, "HSE06": 0.06, "methods_agree_on_the_sign": "yes"}, "the wurtzite phase's d33 with its plane clamped, in pm/V": {"r²SCAN+rVV10": 0.39, "r²SCAN": 0.41, "PBEsol": 0.55, "LDA": 0.53, "HSE06": 0.41, "methods_agree_on_the_sign": "yes"}, "the wurtzite phase's thickness coupling kt², in %": {"r²SCAN+rVV10": 0.4, "r²SCAN": 0.4, "PBEsol": 0.6, "LDA": 0.7, "HSE06": 0.5, "methods_agree_on_the_sign": "yes"}, "the wurtzite phase's C33, in GPa": {"r²SCAN+rVV10": -8, "r²SCAN": -9, "PBEsol": -10, "LDA": -10, "HSE06": -9, "methods_agree_on_the_sign": "yes"}}, "r²SCAN+rVV10_structure_of_the_wurtzite_phase": {"cell_A": [[9.847, 0.0, 0.0], [0.0, 11.37, 0.0], [0.0, 0.0, 10.428]], "fractional_positions": {"Ga": "0.9987 0.0047 0.0004; 0.1644 0.2494 0.0010; 0.9995 0.1633 0.2506; 0.1633 0.4042 0.2481; 0.9946 0.0007 0.5004; 0.1566 0.2522 0.5015; 0.9956 0.1687 0.7514; 0.1627 0.4139 0.7530; 0.9981 0.4905 0.9945; 0.1635 0.9234 0.2530; 0.9957 0.4955 0.5132; 0.1609 0.7533 0.5174; 0.9920 0.6635 0.7524; 0.1612 0.9243 0.7485; 0.3340 0.1734 0.2605; 0.5016 0.4138 0.2543; 0.5075 0.2503 0.5015; 0.3330 0.4966 0.0048; 0.5020 0.7485 0.9957; 0.5060 0.9213 0.2548; 0.5090 0.7514 0.5032; 0.5025 0.9146 0.7466; 0.8343 0.2472 0.9997; 0.6658 0.1639 0.2563; 0.6721 0.9988 0.5036; 0.8341 0.2490 0.5035; 0.6732 0.1646 0.7485; 0.8339 0.4146 0.7534; 0.6657 0.5017 0.9982; 0.8322 0.7519 0.9951; 0.8307 0.9250 0.2521; 0.6754 0.5017 0.5040; 0.8325 0.7516 0.5113; 0.6733 0.6695 0.7528; 0.8384 0.9182 0.7500", "Sc": "0.1650 0.7548 0.9767; 0.3307 0.0008 0.0094; 0.5027 0.2534 0.0013; 0.3328 0.9966 0.4831; 0.3298 0.1640 0.7399; 0.5043 0.4179 0.7429; 0.3369 0.6755 0.2433; 0.3282 0.4971 0.4870; 0.3372 0.6651 0.7419; 0.6712 0.9955 0.9954; 0.8290 0.4046 0.2469; 0.6633 0.6720 0.2452", "La": "0.0044 0.6670 0.2521", "N": "0.9993 0.0016 0.1902; 0.1670 0.2418 0.1908; 0.9969 0.1646 0.4391; 0.1492 0.4122 0.4357; 0.9975 0.0053 0.6876; 0.1522 0.2536 0.6878; 0.9989 0.1694 0.9402; 0.1683 0.4141 0.9408; 0.0039 0.4740 0.1773; 0.1843 0.7740 0.1715; 0.9990 0.6637 0.4764; 0.1493 0.9099 0.4404; 0.9987 0.4972 0.7004; 0.1559 0.7557 0.7088; 0.9880 0.6563 0.9444; 0.1586 0.9317 0.9331; 0.3351 0.0067 0.2180; 0.5013 0.2489 0.2030; 0.3315 0.1807 0.4503; 0.5143 0.4150 0.4445; 0.3334 0.9877 0.6843; 0.5114 0.2434 0.6889; 0.3279 0.1709 0.9403; 0.4998 0.4254 0.9417; 0.3300 0.4905 0.1991; 0.5010 0.7653 0.1824; 0.3311 0.6800 0.4511; 0.5159 0.9122 0.4410; 0.3225 0.4920 0.6841; 0.5147 0.7522 0.6889; 0.3423 0.6586 0.9437; 0.4964 0.9093 0.9336; 0.6650 0.0047 0.1961; 0.8315 0.2328 0.1870; 0.6702 0.1642 0.4445; 0.8351 0.4149 0.4483; 0.6707 0.9989 0.6930; 0.8336 0.2505 0.6908; 0.6749 0.1680 0.9346; 0.8289 0.4124 0.9420; 0.6581 0.4974 0.1851; 0.8199 0.7704 0.1787; 0.6726 0.6660 0.4461; 0.8339 0.9151 0.4417; 0.6804 0.5075 0.6913; 0.8340 0.7541 0.6974; 0.6684 0.6672 0.9415; 0.8466 0.9134 0.9349"}}, "run_times": ["one phase's search with PET-MAD, and its r²SCAN+rVV10 relaxations in our DFT code, 2 runs (96 atoms): 139 to 161 s each on 8 vCPUs (AMD EPYC).", "r²SCAN+rVV10 relaxations and responses to fields and strains, for 1 phase, in our DFT code (96 atoms): 127 s on one H200.", "the phases relaxed again in r²SCAN, in our DFT code, with steps from PET-MAD (96 atoms): 83 s on 8 vCPUs (AMD EPYC).", "r²SCAN relaxations and responses to fields and strains, for 1 phase, in our DFT code (96 atoms): 94 s on one H200.", "the phases relaxed again in PBEsol, in our DFT code, with steps from PET-MAD (96 atoms): 50 s on 8 vCPUs (AMD EPYC).", "PBEsol relaxations and responses to fields and strains, for 1 phase, in our DFT code (96 atoms): 82 s on one H200.", "the phases relaxed again in LDA, in our DFT code, with steps from PET-MAD (96 atoms): 58 s on 8 vCPUs (AMD EPYC).", "LDA relaxations and responses to fields and strains, for 1 phase, in our DFT code (96 atoms): 61 s on one H200.", "HSE06 relaxations and responses to fields and strains, for 1 phase, in our DFT code (96 atoms): 216 s on one H200."]}